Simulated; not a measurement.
{"series": "decomposition of an adsorbed fragment, as the crystal changes (reaction: SbH* → Sb* + H*; face: (001)-2×1; cover of the other sites: none; strain: that of growth on Si; bridging neighbouring atoms of two dimers in one row (Si and Si))", "what_changes": "the crystal", "about": "These values are gathered from the members' own records, and the series may have further members that aren't given here. A pair of members is compared in the methods that have both. The methods disagree on it if two put it in opposite orders, each by more than any stated margin, and it's otherwise too close to tell if one is within that margin. Signs are counted likewise. A percentage is null where the mean size is within the margin. Agreement between methods doesn't show that they're right.", "quantities": [{"quantity": "the reaction energy, in eV", "methods_and_checks": ["Plane-wave PAW DFT on slabs in the DFT code, with no zero-point terms. A learned potential proposed the structures, r²SCAN+rVV10 converged them, and any other method is a single point on those. This sort of step missed our check against measurements. Against a barrier that we estimated from the measured lifetime of SiH₃ on Si(001) and an assumed prefactor, with zero-point terms added and the lowest of our mechanisms, r²SCAN+rVV10 was 0.34 eV too low (36% of its size). On the same structures the error was 0.34 eV (37%) in HSE06-D3(BJ), 0.53 eV (56%) in rev-vdW-DF2, 0.40 eV (43%) in RPBE. RPBE has no dispersion term, so can put a state that dispersion binds, as it does a large adsorbed molecule, far too high. The methods' agreement is therefore also counted without it."], "members": [{"member": "Si", "note": "Its own record lists a doubt.", "r²SCAN+rVV10": -0.9, "HSE06-D3(BJ)": -0.9, "rev-vdW-DF2": -1.01, "RPBE": -0.93}, {"member": "Si₀.₅Ge₀.₅", "note": "Its own record lists a doubt.", "r²SCAN+rVV10": -0.34, "HSE06-D3(BJ)": -0.22, "rev-vdW-DF2": -0.29, "RPBE": -0.15}], "agreement": {"margin": 0.03, "all methods but RPBE": {"on_each_member's_sign": {"agree": 2, "disagree": 0}, "on_each_pair's_order": {"agree": 1, "disagree": 0}}, "all methods": {"on_each_member's_sign": {"agree": 2, "disagree": 0}, "on_each_pair's_order": {"agree": 1, "disagree": 0}}, "HSE06-D3(BJ) against r²SCAN+rVV10": {"on_each_member's_sign": {"agree": 2, "disagree": 0}, "on_each_pair's_order": {"agree": 1, "disagree": 0}, "mean_difference": 0.06, "mean_absolute_difference_as_percent_of_the_mean_size": 9.7, "mean_absolute_difference_in_changes_between_members_as_percent_of_their_mean_size": 21.4}, "rev-vdW-DF2 against r²SCAN+rVV10": {"on_each_member's_sign": {"agree": 2, "disagree": 0}, "on_each_pair's_order": {"agree": 1, "disagree": 0}, "mean_difference": -0.03, "mean_absolute_difference_as_percent_of_the_mean_size": 12.9, "mean_absolute_difference_in_changes_between_members_as_percent_of_their_mean_size": 28.6}, "RPBE against r²SCAN+rVV10": {"on_each_member's_sign": {"agree": 2, "disagree": 0}, "on_each_pair's_order": {"agree": 1, "disagree": 0}, "mean_difference": 0.08, "mean_absolute_difference_as_percent_of_the_mean_size": 17.7, "mean_absolute_difference_in_changes_between_members_as_percent_of_their_mean_size": 39.3}}}]}